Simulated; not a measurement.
{"title": "H• breaking the last Si–O back bond of (*O)SiF₃, from the O side, on α-cristobalite SiO₂(101) with 4.9 single silanols per nm² (after 2 HF)", "sort": "a radical's attack on the last back bond", "process": "chemical etching, by neutral molecules or atoms in a vacuum, with no ions, light or solvent", "equation": "(*O)SiF₃ + H(g) → *OH + SiF₃(g)", "notation": "A star marks an atom that is bound to the rest of the solid, a dot a dangling bond, and (g) one molecule or atom in the gas.", "surface": "α-cristobalite SiO₂(101) with 4.9 single silanols per nm². On the reacting Si atom, F took the place of OH. The surface had already been through (*O)₃SiF + HF(g) → (*O)₂SiF₂ + *OH. Then came (*O)₂SiF₂ + HF(g) → (*O)SiF₃ + *OH. Each earlier step gave the lowest such product that a search found, whatever its barrier.", "molecules": ["H, hydrogen atom"], "series": [{"series": "A radical breaks one of a surface atom's bonds (the etchant: H; the surface: α-cristobalite SiO₂(101) with 4.9 single silanols per nm²; the site: 1; the bond: to *O (a back bond); the atom's end groups: F₃; the atom's bonds to the solid: 1; the earlier steps: 2 × HF)", "what_changes": "the atom that the radical attacks", "here": "its neighbour"}, {"series": "A radical breaks one of a surface atom's bonds (the etchant: H; the atom's end groups: F₃; the atom's bonds to the solid: 1; the atom that the radical attacks: its neighbour; the earlier steps: 2 × HF; the kind of bond: one to the solid)", "what_changes": "the surface and its site", "here": "α-cristobalite SiO₂(101) with 4.9 single silanols per nm²; site 1; (*O)SiF₃; bond to *O (a back bond)"}, {"series": "A radical breaks one of a surface atom's bonds (the etchant: H; the surface: α-cristobalite SiO₂(101) with 4.9 single silanols per nm²; the site: 1; the atom's end groups at first: F; the atom that the radical attacks: its neighbour; the kind of bond: one to the solid; the earlier steps' gas: HF)", "what_changes": "the number of earlier steps on that atom", "here": "2, (*O)SiF₃, bond to *O (a back bond)"}], "method": {"slab": "The slab was cut from the bulk crystal, with two sheets of tetrahedra. Its lowest layers are held at the bulk's places, and their cut bonds are capped with H. Its top was annealed with the learned potential PET-MAD-S 1.6, and r²SCAN+rVV10 then chose among several forms. For this record DFT relaxed all but the 40 held atoms of the slab's 115 (Si₃₂H₁₇O₆₃F₃), in a periodic cell of 12.86 by 12.86 Å at 99° (1.63 nm²) that is 25 Å high. The cell's sides and the held atoms' places were set beforehand, with our DFT code, another plane-wave PAW code.", "dft": "Plane-wave PAW DFT in VASP 6.6.1, with a cutoff of 500 eV, the Γ point alone, Gaussian smearing of 0.01 eV and a dipole correction. Each gas is one molecule in a box, at the same cutoff. The PAW datasets are VASP's F_GW_new, H_GW, O_GW_new and Si, whose projectors are applied in real space on slabs. Structures were converged on r²SCAN+rVV10's own forces, to 0.03 eV/Å unless a doubt says otherwise, by our optimiser, in which a learned potential only chooses the next point. Each energy is then a single point from a fresh start, with its total moment held at a whole number. Where a closed shell on a slab had orbitals that polarise easily, or a narrow gap, a start with opposed moments was tried too, and a triplet if that won, if the gap was narrow or, in r²SCAN+rVV10, if one atom had filled and empty levels close together. A molecule with a small gap was tried at other total moments. Other methods began from r²SCAN+rVV10's moments, and on a slab kept an open shell's total. The lowest state is given, and that search can miss a lower one. The values in HSE06-D3(BJ), rev-vdW-DF2 and RPBE are such single points on r²SCAN+rVV10's structures, and not those methods' own minima or saddles. RPBE has no dispersion term, so can put a state that dispersion binds, as it does a large adsorbed molecule, far too high. Short launches in RPBE start each run, seed its spins, and print the charges of r²SCAN+rVV10's orbitals, which they then hold still. Their energies and forces, of which VASP can warn, aren't used. HSE06's exact exchange is on VASP's coarser grid (PRECFOCK = Fast), which by an estimate puts about 1% of such cases off by 0.02 to 0.05 eV, or over 10% of a small value.", "search": "Paths were searched with the potential PET-MAD (PET-MAD-S 1.6, learned from r²SCAN without spin), with D3(BJ) added. From 1 choice of reacting atoms it relaxed 128 poses with the bonds half made, tried to climb from 26 of them to saddles, and drove the bonds from 42 other starts, and found 0 paths. A path, or another reaction altogether, may exist. Beside those counts, a second search from 40 new starts, with another learned potential, offered DFT two further paths. Paths that begin after some other reaction were refused. The lowest product was also sought by a second search, from new starts. In a further try DFT led the etchant to the bond along 5 open lines, which PET-MAD had helped to choose. On a line, one of the etchant's atoms was held near points 0.2 Å apart while the rest relaxed roughly, and was then let go. Saddles were sought freely from the humps of any line that ended as asked. Of 5 starts, none gave the step's new bonds with no other change, and none took the etchant to another atom or bond. The adsorbed complex was relaxed from a minimum that this try or an earlier search had met.", "zero_point_terms": "They are harmonic, from the vibrations of 7 atoms at and around the reacting bonds, with all the others held. DFT's are from central differences of 0.03 Å, which soften the turning of an X–H, so that a free H₂'s or HF's reads up to about 200i cm⁻¹. "}, "known_errors": ["For five abstractions of H from silanes and germane by H or Br atoms in the gas, whose measured activation energies are 0.03 to 0.22 eV, r²SCAN+rVV10 and HSE06-D3(BJ) gave no barrier, and CCSD(T) on r²SCAN+rVV10's paths was 67% too low, so all missed our mark. The highest step of one atom's removal didn't predict the measured activation energies of eight whole etches of Si and SiO₂, and missed our mark. Three of those, all by halogens or their atoms, had a stage for which no path to a stable product was found, and the other five were off by 0.8 eV on average (about 80%). These checks, and any counts of repeated searches, are from calculations in our DFT code, another code. The quickest 26 of 28 steps that were searched afresh in both codes had the same sort of outcome, though in one a search found only a part of the path. Their r²SCAN+rVV10 barriers and other energies differed by a mean 0.018 eV (under 2%), and by at most 0.05 eV but for two reaction energies (0.13 and 0.28 eV), whose searches probably found different products. The other 2 weren't compared.", "In a random 44 steps with a whole barrier, a harder search from another seed moved that by a mean 0.04 eV (3%), and lowered no highest saddle by over 0.05 eV, but in two it found only a barrier 0.3 or 0.5 eV (5 or 48%) higher. Of eight with a partial or stray path, it lowered one by 1.05 eV (75% of those barriers' mean). Of 11 with no barrier, it gave a saddle in one. ", "Energies are electronic ones, extrapolated to no smearing, with no zero-point, thermal or entropy terms and no spin–orbit coupling. They hold for this slab and coverage, and the slab's size wasn't varied for this case.", "A surface that earlier steps prepared may not be in its lowest form. ", "So the lack of a path doesn't show that this step is hard."], "doubts": ["Semilocal DFT spreads an unpaired electron too widely, which usually lowers a radical's barriers, and can remove them."], "reacting_bonds": {"mechanism_searched": "The radical binds to O, and the bond parts. An attack on the bond's other atom is another step.", "where_the_product's_search_began": "directly", "bonds_to_form": ["O85–H116"], "bonds_to_break": ["Si81–O85"]}, "outcome": "No path for this step was found, so the barrier is unknown. The search ended thus: “The search hadn't ended after 294 DFT calculations.” The product is the lowest that a separate search with the potential found, relaxed by DFT.", "values": [{"quantity": "barrier", "definition": "No path was found.", "eV": null}, {"quantity": "adsorption energy", "definition": "The energy of the adsorbed complex less that of the reactants apart. It's negative where the gas binds, before it reacts. Only places near the reacting sites were searched.", "eV": {"r²SCAN+rVV10": -0.08, "HSE06-D3(BJ)": -0.03, "rev-vdW-DF2": -0.07, "RPBE": 0.11}, "agreement": "The slab's 3 methods with dispersion agree on the sign, and span 0.05 eV. RPBE, without dispersion, has the opposite sign to r²SCAN+rVV10.", "zero_point_term_to_add_eV": {"r²SCAN+rVV10": 0.04}}, {"quantity": "reaction energy", "definition": "The energy of the products apart less that of the reactants apart. It's negative where the step releases energy.", "eV": {"r²SCAN+rVV10": 0.83, "HSE06-D3(BJ)": 0.84, "rev-vdW-DF2": 0.53, "RPBE": 0.13}, "agreement": "The slab's 3 methods with dispersion agree on the sign, and span 0.31 eV, or 37% of r²SCAN+rVV10's value. RPBE, without dispersion, has the same sign as r²SCAN+rVV10.", "zero_point_term_to_add_eV": {"r²SCAN+rVV10": 0.23}}], "states": {"about": "All of these are r²SCAN+rVV10's, unless a key names another method. An atom's number is its place in the cell, and a bonded neighbour is any atom within about 1.3 times the sum of the covalent radii, which at a saddle can be a mere contact. Energies count from the surface before the step, with any arriving gas far away. Stiff vibrations are the harmonic ones above 1300 cm⁻¹, of the atoms around the reacting bonds alone. An atom's moment is that within its Voronoi cell. A slab's gap and edges are those of the whole thin slab at its k-points, surface states and underside included, so they aren't the material's own. Where a molecule has no bound empty level, its LUMO is a state of its box. The dipole is the whole cell's, and is positive where its positive end is on top. Bader's charges are from VASP's smooth valence density, in basins that critic2 found, and in tests lay up to 0.23 e from those of our DFT code (about 6% of Si's, and 10% of H's). ", "in_order": [{"state": "the surface before the step", "is": "a minimum", "lengths_Å": {"Si81–O85": 1.59}, "bonded_neighbours_Å": {"Si81": "F111 1.57, F114 1.57, F112 1.57, O85 1.59", "O85": "Si81 1.59, Si61 1.62"}, "bader_charges_e": {"Si81": 3.28, "O85": -1.62}, "gap_eV": {"r²SCAN+rVV10": 6.63, "HSE06-D3(BJ)": 7.73}, "band_edges_from_the_vacuum_eV": {"r²SCAN+rVV10": {"highest_filled": -8.26, "lowest_empty": -1.62}, "HSE06-D3(BJ)": {"highest_filled": -9.2, "lowest_empty": -1.47}}, "dipole_e_Å": -0.17, "angles_deg": {"Si81–O85–Si61": 147}}, {"state": "the arriving gas", "is": "an atom of H", "bonded_neighbours_Å": {"H116": "none"}, "bader_charges_e": {"H116": 0.0}, "moments_muB": {"molecule": 1.0, "H116": 1.0}}, {"state": "the adsorbed complex", "is": "a minimum off the path, the lowest that was found with the gas whole, which may lie at another site", "energy_eV": -0.08, "lengths_Å": {"H116–F112": 2.77, "H116–O87": 2.78}, "bonded_neighbours_Å": {"O87": "Si63 1.62, Si83 1.62", "F112": "Si81 1.57", "H116": "none"}, "bader_charges_e": {"O87": -1.62, "F112": -0.84, "H116": 0.01}, "moments_muB": {"cell": 1.0, "H116": 0.95}, "gap_eV": {"r²SCAN+rVV10": 4.98, "HSE06-D3(BJ)": 6.66}, "dipole_e_Å": -0.17}, {"state": "the surface after the step", "is": "a minimum", "lengths_Å": {"O85–H116": 0.97}, "stiff_vibrations_per_cm": [3614], "bonded_neighbours_Å": {"O85": "H116 0.97, Si61 1.63", "H116": "O85 0.97"}, "bader_charges_e": {"O85": -1.48, "H116": 0.69}, "gap_eV": {"r²SCAN+rVV10": 6.61, "HSE06-D3(BJ)": 7.65}, "band_edges_from_the_vacuum_eV": {"r²SCAN+rVV10": {"highest_filled": -8.08, "lowest_empty": -1.47}, "HSE06-D3(BJ)": {"highest_filled": -9.01, "lowest_empty": -1.36}}, "dipole_e_Å": 0.02}, {"state": "the leaving gas", "is": "a molecule of SiF₃", "bonded_neighbours_Å": {"Si81": "F112 1.58, F114 1.58, F111 1.58"}, "bader_charges_e": {"Si81": 2.51}, "moments_muB": {"molecule": 1.0, "Si81": 0.77}, "homo_lumo_gap_eV": {"r²SCAN+rVV10": 3.09, "HSE06-D3(BJ)": 3.75}}]}, "structures": {"about": "Positions in Å of the reacting groups and the atoms that hold them, with the vacuum along +z. The minima and saddles are r²SCAN+rVV10's. The slab is periodic in its plane, so two bonded atoms may be printed a cell apart.", "the surface before the step": "Si61 7.44 14.22 11.84; Si81 5.88 13.59 14.41; O85 6.38 13.62 12.90; F111 4.89 14.76 14.73; F112 7.09 13.72 15.39; F114 5.16 12.22 14.70", "the surface after the step": "Si61 9.44 1.48 11.87; O85 8.34 0.77 12.85; H116 7.44 1.12 12.81"}, "run_times": ["r²SCAN+rVV10 relaxation in VASP, with the learned potential PET-MAD choosing the steps, 2 runs (111 atoms): 562 to 824 s each on 16 vCPUs (AMD EPYC).", "r²SCAN+rVV10 single point in VASP, after a rough start in RPBE, 16 runs (111 to 116 atoms): 250 to 751 s each on 32 vCPUs (AMD EPYC, Intel Xeon).", "search for the lowest product with the learned potential PET-MAD and D3(BJ), 3 runs (113 to 116 atoms): 305 to 752 s each on 16 vCPUs (AMD EPYC).", "r²SCAN+rVV10 relaxation of a molecule in VASP, with the learned potential PET-MAD choosing the steps, 4 runs (1 to 4 atoms): 103 to 772 s each on 8 vCPUs (AMD EPYC).", "r²SCAN+rVV10 single point of a molecule in VASP, after a rough start in RPBE, 4 runs (1 to 4 atoms): 94 to 692 s each on 8 vCPUs (AMD EPYC).", "r²SCAN+rVV10 relaxation in VASP, with the learned potential PET-MAD choosing the steps, 14 runs (112 to 116 atoms): 327 to 1,826 s each on 32 vCPUs (AMD EPYC, Intel Xeon).", "relaxations with the learned potential PET-MAD and D3(BJ) (115 atoms): 637 s on 8 vCPUs (AMD EPYC).", "search for the step's paths with the learned potential PET-MAD and D3(BJ) (116 atoms): 12,259 s on 16 vCPUs (AMD EPYC).", "starts for a second search with the learned potential PET-MAD and D3(BJ) (116 atoms): 501 s on 8 vCPUs (AMD EPYC).", "searches for saddles and their ends with a learned potential, and not DFT (116 atoms): 55 s on one shared H100.", "single points on a second search's paths with the learned potential PET-MAD and D3(BJ) (116 atoms): 302 s on 4 vCPUs (AMD EPYC).", "r²SCAN+rVV10 search for saddles and their ends in VASP, with the learned potential PET-MAD choosing the steps (116 atoms): 86,483 s on 32 vCPUs (AMD EPYC).", "first guesses at the step's saddles with the learned potential PET-MAD and D3(BJ) (116 atoms): 391 s on 16 vCPUs (AMD EPYC).", "relaxations with a learned potential, and not DFT (112 atoms): 29 s on one shared H100.", "checks of the proposed structures with the learned potential PET-MAD and D3(BJ) (116 atoms): 28 s on 8 vCPUs (Intel Xeon).", "rev-vdW-DF2 single point of a molecule in VASP, after a rough start in RPBE, 2 runs (1 to 4 atoms): 72 to 278 s each on 8 vCPUs (AMD EPYC).", "RPBE single point of a molecule in VASP, after a rough start in RPBE, 2 runs (1 to 4 atoms): 32 to 124 s each on 8 vCPUs (AMD EPYC, Intel Xeon).", "HSE06-D3(BJ) single point of a molecule in VASP, after a rough start in RPBE, 2 runs (1 to 4 atoms): 55 to 286 s each on 8 vCPUs (AMD EPYC).", "rev-vdW-DF2 single point in VASP, after a rough start in RPBE, 4 runs (112 to 116 atoms): 197 to 731 s each on 16 vCPUs (AMD EPYC, Intel Xeon).", "RPBE single point in VASP, after a rough start in RPBE, 4 runs (112 to 116 atoms): 195 to 292 s each on 16 vCPUs (AMD EPYC, Intel Xeon).", "HSE06-D3(BJ) single point in VASP, after a rough start in RPBE, 4 runs (112 to 116 atoms): 252 to 761 s each on 32 vCPUs (AMD EPYC, Intel Xeon).", "r²SCAN+rVV10 force constants by finite differences in VASP, 4 runs (112 to 116 atoms): 1,658 to 6,589 s each on 32 vCPUs (AMD EPYC, Intel Xeon).", "r²SCAN+rVV10 force constants by finite differences in VASP, 2 runs (1 to 4 atoms): 307 to 1,974 s each on 8 vCPUs (AMD EPYC).", "search for open lines to the bond with the learned potential PET-MAD and D3(BJ) (116 atoms): 358 s on 16 vCPUs (Intel Xeon).", "r²SCAN+rVV10 search for a direct attack in VASP, with the learned potential PET-MAD choosing the steps, 5 runs (116 atoms): 5,691 to 8,782 s each on 32 vCPUs (AMD EPYC, Intel Xeon)."]}